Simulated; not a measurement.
{"formula": "AuGeSi", "space_group": "Amm2", "property": "electric field gradients and quadrupole couplings", "method": {"name": "r²SCAN", "program": "dft", "known_error": "These runs use's own PAW data, which differ from the ground state's."}, "notes": ["The gradients are for atoms at rest. Vzz is the tensor's principal value of largest size. A coupling is the size of eQVzz/h, for the isotope's tabulated quadrupole moment Q (Stone, IAEA, INDC(NDS)-0833, 2021).", "Spin–orbit coupling is left out, which can move the gradients at and beside Au. In our tests it moved some heavy elements' by next to nothing, and Bi's in Bi₂Se₃ by over half."], "caution": "Some of these results are doubtful; see the notes after them.", "values": {"sites": {"Au": {"Vzz_1e21_V_per_m2": 45.2, "asymmetry": 0.9, "Vzz_axis": "along b", "isotope": "197Au", "quadrupole_coupling_size_MHz": 598, "highest_NQR_line_MHz": 337}, "Ge": {"Vzz_1e21_V_per_m2": 12.1, "asymmetry": 0.22, "isotope": "73Ge", "quadrupole_coupling_size_MHz": 57.5, "highest_NQR_line_MHz": 9.54}, "Si": {"Vzz_1e21_V_per_m2": 3.53, "asymmetry": 0.1}}}, "structure": {"cell": {"a": 3.163, "b": 3.895, "c": 10.451}, "sites": [["Au", "2a", 0, 0, 0], ["Ge", "2b", 0.5, 0, 0.1932], ["Si", "2b", 0.5, 0, 0.8243]], "relaxed_in": "r²SCAN", "starting_structure": "a calculated one from the Alexandria database"}, "ground_state": {"method": "r²SCAN", "program": "dft", "energy_above_hull_meV_per_atom": 84, "magnetic_order": "none"}, "notes_on_the_results": {"notes": ["By Löwdin's projections in the DFT code, Au's d orbitals hold 9.57 electrons, and dxy + dx²−y² − (dxz + dyz)/2 − dz² is −0.25, with z along the axis of Vzz. These counts move charge from anions to cations, so they compare only between sites with like neighbours, and to about 0.03 electron. A positive imbalance makes Vzz more positive, but uneven p orbitals, which aren't counted, often outweigh it.", "The gradient at Au is less sure than the known error says. Those of linear gold(I) were 11 to 38% too small, and those of square-planar gold(III) up to 1.9 mm/s off, most of all where the measured one is near zero.", "At Ge and Si, a coarser mesh of k-points may change the gradient by up to a quarter, or by 0.04 × 10²¹ V/m² where it is small.", "Where the asymmetry is near 1, Vzz's sign and axis say little."]}, "run_times": {"this_property": ["r²SCAN single point with electric field gradients (3 atoms, 16,000 k-points): 3.5 min on 4 vCPUs (Intel Xeon).", "r²SCAN single point with electric field gradients on a coarser k-mesh as a check (3 atoms, 6,144 k-points): 75 s on 4 vCPUs (Intel Xeon).", "r²SCAN single point (3 atoms, 3,234 k-points): 31 s on 4 vCPUs (AMD EPYC).", "Together these used 21 vCPU-minutes."]}}